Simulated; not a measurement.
{"material": "amorphous As₃₇Ge₂₃Te₄₀", "family": "selector and phase-change alloys", "design": {"base": "Te", "second": "As", "second_percent": 37, "third": "Ge", "third_percent": 23, "fourth": null, "fourth_percent": 0}, "nominal_atomic_percent": {"As": 37.0, "Ge": 23.0, "Te": 40.0}, "method": "One cell of this glass, which learned potentials quenched from the melt and DFT then relaxed. One cell's values scatter about the glass's. The melts were cooled under a load, which was chosen to bring six trial glasses near their measured densities. So fast a quench leaves more disorder than a real glass has, and the composition may really crystallise or unmix. VASP then calculated the cells in r²SCAN+rVV10 at one k-point, without spin. A cell counts as relaxed if no force is over 0.15 eV/Å. A learned potential proposes how the ions follow a strain or a field, and directions in which it slides are pinned. That can leave one cell's modulus a fifth too high. The moduli are Voigt's averages, an upper bound. Neighbours are counted within 0.4 Å of the sum of their covalent radii but not across four-membered rings, and their means are over the atoms. The mean bond length averages each kind of bond's median. The formation energy is from the elements' crystals and molecules, whose runs had their own cutoff and k-meshes, with no correction. The electrons' responses are plain r²SCAN's. The spectrum is of independent electrons on a finer mesh, with the empty bands raised by HSE06's shift. Tauc's line is fitted where α is 100,000 to 400,000 per cm. The index is at 1550 nm, from that spectrum alone. The index leaves out the defects' absorption, below the Tauc gap or under 0.25 eV in r²SCAN. A nearly gapless cell's index can be a fifth from the others'.", "check_against_measurements": {"summary": "Against measurements on chalcogenide films and glasses, this method's mean error, and its root-mean-square error in a change, were: density 3% low and 4% (32 cases, and 1 with no value); Young's modulus 14% low and 20% (32 cases); index 7% high and 11% (18 cases); dielectric constant κ 4% high and 24% (8 cases, and 2 with no value); Tauc gap 22% low and 29% (27 cases). Over amorphous materials of all sorts, they were 1% high and 2% for 50 bond lengths, and 1% high and 13% for 53 coordination numbers. Between like materials the Tauc gap did no better than predicting no change. There were too few cases to judge dielectric constant κ. No formation energy or thermal conductivity was compared.", "properties": {"density": {"bar": "met", "least_change_taken_as_resolved": "10%"}, "Young's modulus": {"bar": "missed, with an error in a change of 20%, against a bar of 13% and 44% for predicting no change", "least_change_taken_as_resolved": "22%"}, "refractive index": {"bar": "missed, with an error in a change of 11%, against a bar of 3.5% and 22% for predicting no change", "least_change_taken_as_resolved": "13%"}, "mean bond length": {"bar": "missed, with an error in a change of 2.7% among films, against a bar of 2% and 22% for predicting no change", "least_change_taken_as_resolved": "4%"}, "mean coordination number": {"bar": "missed, with an error in a change of 13% (15% among films), against a bar of 10% and 69% for predicting no change", "least_change_taken_as_resolved": "17%"}}, "failed": {"Tauc gap, between like materials": "an error in a change of 29%, against a bar of 9% and 24% for predicting no change"}}, "atoms_in_the_cell": {"As": 36, "Ge": 22, "Te": 39}, "density_g_per_cm3": 5.237, "youngs_modulus_gpa": 27.128, "mean_coordination": 2.825, "mean_bond_length_angstrom": 2.573, "formation_energy_ev_per_atom": 0.07, "refractive_index": 4.029, "tauc_gap_ev": 0.862, "bulk_modulus_gpa": 18.458, "shear_modulus_gpa": 10.807, "hse06_gap_between_levels_at_gamma_ev": 0.888, "failures": ["It gave no response to a field. The electrons didn't reach self-consistency."], "structure_from_the_learned_potential": {"cubic_cell_side_angstrom": 14.199, "positions_angstrom": {"As": [[8.011, 11.838, 11.886], [10.476, 13.127, 4.853], [2.859, 1.495, 1.517], [7.228, 3.909, 9.016], [7.57, 9.618, 0.918], [10.306, 5.067, 9.853], [10.069, 6.553, 5.559], [11.065, 10.269, 5.668], [12.094, 1.113, 1.088], [1.146, 2.606, 7.021], [1.466, 6.169, 7.295], [10.144, 3.041, 11.33], [8.091, 6.132, 9.903], [6.134, 8.872, 13.164], [2.424, 6.507, 4.832], [10.909, 3.81, 13.576], [13.287, 10.871, 4.669], [14.132, 8.993, 9.527], [9.862, 12.887, 8.879], [12.185, 12.818, 1.184], [4.8, 4.151, 9.54], [9.728, 12.913, 1.49], [0.004, 0.673, 3.651], [6.195, 0.397, 9.735], [7.057, 0.536, 7.393], [12.946, 9.521, 2.639], [11.596, 6.676, 11.208], [5.558, 11.097, 1.062], [14.182, 1.418, 8.849], [9.791, 0.822, 0.181], [12.562, 5.531, 13.202], [4.957, 1.418, 6.379], [6.942, 10.906, 8.364], [4.527, 5.319, 5.555], [11.912, 8.015, 6.241], [9.083, 5.238, 0.198]], "Ge": [[3.86, 5.788, 7.867], [1.829, 13.69, 2.478], [4.935, 9.828, 7.431], [12.036, 11.431, 11.166], [14.133, 3.709, 12.52], [4.385, 1.838, 8.763], [1.832, 6.009, 0.444], [5.232, 0.864, 1.337], [13.321, 6.322, 9.405], [6.162, 7.135, 5.211], [5.827, 12.138, 13.041], [9.598, 2.937, 5.527], [1.283, 4.47, 3.979], [8.928, 2.167, 2.095], [11.267, 13.826, 7.076], [12.618, 13.012, 3.605], [7.796, 5.5, 12.267], [9.136, 11.192, 13.969], [5.233, 12.359, 9.458], [9.403, 7.503, 3.371], [1.022, 0.434, 5.883], [3.33, 13.754, 6.099]], "Te": [[4.854, 7.842, 9.107], [1.001, 8.226, 13.413], [7.325, 4.031, 6.301], [7.017, 12.361, 6.22], [3.71, 6.616, 2.051], [13.747, 1.17, 13.207], [10.526, 7.263, 1.017], [7.85, 9.296, 11.218], [13.493, 3.743, 5.553], [1.422, 11.959, 0.552], [0.428, 11.205, 10.947], [7.637, 2.906, 12.18], [4.877, 9.362, 4.896], [13.359, 3.66, 10.049], [10.491, 3.943, 3.206], [10.877, 10.456, 9.027], [8.137, 7.78, 6.845], [1.311, 8.77, 7.271], [9.424, 10.093, 3.6], [1.361, 9.61, 2.073], [6.53, 13.09, 2.437], [6.463, 3.043, 2.063], [3.108, 11.819, 7.927], [11.016, 2.166, 7.636], [13.164, 7.28, 4.035], [2.28, 0.798, 9.996], [8.62, 0.739, 4.376], [3.211, 12.194, 4.066], [5.556, 6.32, 13.224], [14.17, 4.711, 1.749], [1.366, 7.107, 10.808], [11.31, 13.932, 10.874], [4.065, 11.151, 11.432], [5.137, 0.435, 12.992], [11.383, 10.044, 13.268], [3.134, 2.583, 3.871], [2.461, 4.309, 12.72], [7.055, 6.555, 2.863], [13.745, 12.944, 7.364]]}}, "structure_relaxed_by_dft": {"cubic_cell_side_angstrom": 14.325, "positions_angstrom": {"As": [[8.162, 12.044, 11.956], [10.575, 13.342, 4.868], [2.835, 1.563, 1.548], [7.289, 3.922, 9.116], [7.713, 9.812, 0.894], [10.403, 5.016, 10.036], [10.057, 6.652, 5.484], [11.118, 10.363, 5.708], [12.182, 1.156, 1.158], [1.098, 2.569, 7.073], [1.48, 6.129, 7.433], [10.162, 3.018, 11.536], [8.196, 6.126, 9.995], [6.173, 9.069, 13.33], [2.394, 6.521, 4.928], [10.891, 3.799, 13.769], [13.356, 10.944, 4.705], [14.258, 8.95, 9.743], [10.065, 12.845, 8.867], [12.333, 12.96, 1.243], [4.863, 4.181, 9.663], [9.866, 12.987, 1.485], [0.067, 0.603, 3.708], [6.259, 0.355, 9.783], [7.135, 0.54, 7.442], [12.946, 9.655, 2.628], [11.654, 6.647, 11.429], [5.76, 11.372, 1.028], [14.204, 1.422, 8.899], [9.854, 0.824, 0.297], [12.597, 5.501, 13.401], [5.012, 1.475, 6.486], [6.985, 10.973, 8.36], [4.521, 5.286, 5.559], [11.93, 8.075, 6.228], [9.049, 5.287, 0.176]], "Ge": [[3.914, 5.77, 7.91], [1.915, 13.787, 2.512], [4.963, 9.881, 7.418], [12.232, 11.49, 11.249], [14.216, 3.645, 12.745], [4.426, 1.852, 8.887], [1.839, 5.994, 0.504], [5.238, 1.009, 1.283], [13.399, 6.253, 9.599], [6.146, 7.121, 5.196], [5.957, 12.386, 13.098], [10.025, 3.588, 5.725], [1.261, 4.477, 4.074], [8.988, 2.183, 2.214], [11.493, 13.823, 7.098], [12.728, 13.131, 3.668], [7.813, 5.536, 12.346], [9.284, 11.339, 14.03], [5.281, 12.447, 9.481], [9.45, 7.614, 3.267], [1.025, 0.356, 5.95], [3.387, 13.894, 6.12]], "Te": [[4.958, 7.885, 9.08], [0.983, 8.189, 13.577], [7.319, 4.006, 6.427], [7.193, 12.482, 6.28], [3.637, 6.679, 2.152], [13.812, 1.11, 13.406], [10.369, 7.473, 0.778], [7.877, 9.477, 11.373], [13.553, 3.695, 5.601], [1.513, 12.064, 0.555], [0.508, 11.169, 11.052], [7.636, 2.919, 12.284], [4.822, 9.363, 4.897], [13.414, 3.602, 10.266], [10.51, 4.135, 2.929], [11.072, 10.408, 9.157], [8.117, 7.838, 6.799], [1.267, 8.736, 7.446], [9.552, 10.204, 3.568], [1.269, 9.73, 2.062], [6.767, 13.445, 2.265], [6.546, 3.15, 2.023], [3.175, 11.918, 7.937], [11.283, 1.928, 7.893], [13.157, 7.383, 3.991], [2.296, 0.824, 10.013], [8.933, 1.113, 4.67], [3.52, 12.417, 4.011], [5.558, 6.551, 13.118], [14.287, 4.723, 1.824], [1.347, 7.017, 10.963], [11.494, 13.969, 10.815], [4.188, 11.288, 11.528], [4.871, 0.434, 13.09], [11.551, 10.177, 13.394], [3.097, 2.556, 3.948], [2.452, 4.264, 12.881], [7.058, 6.725, 2.812], [13.954, 12.962, 7.464]]}}, "run_times": ["melt and quench on a learned NEP in LAMMPS, and an anneal on PET-MAD-S 1.6, 6 runs (97 to 102 atoms): 701 to 831 s each on 4 vCPUs (Intel Xeon).", "r²SCAN+rVV10 relaxation in VASP, 6 runs (97 to 102 atoms): 535 to 1,782 s each on 16 vCPUs (AMD EPYC).", "r²SCAN response to a field in VASP, with no result: 3,535 s on 16 vCPUs (AMD EPYC).", "r²SCAN+rVV10 elastic constants in VASP, 6 runs (97 to 102 atoms): 608 to 1,398 s each on 16 vCPUs (AMD EPYC, Intel Xeon).", "HSE06 levels in VASP, 4 runs (97 to 102 atoms): 117 to 330 s each on 16 vCPUs (AMD EPYC, Intel Xeon).", "r²SCAN optical spectrum in VASP, 4 runs (97 to 102 atoms): 320 to 571 s each on 16 vCPUs (AMD EPYC, Intel Xeon).", "r²SCAN response to a field in VASP, 3 runs (98 to 102 atoms): 1,262 to 2,801 s each on 16 vCPUs (AMD EPYC).", "r²SCAN+rVV10 force constants in VASP, 3 runs (98 to 102 atoms): 368 to 598 s each on 16 vCPUs (AMD EPYC, Intel Xeon)."]}